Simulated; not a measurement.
{"material": "amorphous Bi₃₉Zr₂₄Ba₁₀Te₂₇ oxide", "family": "optical oxide films and glasses", "design": {"base": "Bi", "second": "Te", "second_percent": 27, "third": "Ba", "third_percent": 10, "fourth": "Zr", "fourth_percent": 24}, "nominal_atomic_percent": {"Ba": 3.7, "Bi": 14.42, "O": 63.03, "Te": 9.98, "Zr": 8.87}, "method": "One cell of this glass, which learned potentials quenched from the melt and DFT then relaxed. One cell's values scatter about the glass's. Springs kept the hot anions from pairing. So fast a quench leaves more disorder than a real glass has, and the composition may really crystallise or unmix. VASP then calculated the cells in r²SCAN+rVV10 at one k-point, without spin. A cell counts as relaxed if no force is over 0.15 eV/Å. A learned potential proposes how the ions follow a strain or a field, and directions in which it slides are pinned. That can leave one cell's modulus a fifth too high. The moduli are Voigt's averages, an upper bound. Neighbours are counted within 1.32 times the cation's usual distance to its three nearest anions, and their means are over the cations. The mean bond length averages each kind of bond's median. The formation energy is from the elements' crystals and molecules, whose runs had their own cutoff and k-meshes, with no correction. The electrons' responses are plain r²SCAN's. The spectrum is of independent electrons on a finer mesh, with the empty bands raised by HSE06's shift. Tauc's line is fitted where α is 30,000 to 200,000 per cm, and no gap is given where it ends well below the cells' lowest transitions. The index is at 633 nm, from ε∞ in a finite field, with that spectrum's dispersion.", "check_against_measurements": {"summary": "Against measurements on dense films and bulk glasses of oxides and oxynitrides, this method's mean error, and its root-mean-square error in a change, were: density 1% low and 5% (45 cases); Young's modulus 18% low and 21% (29 cases); index 1% high and 3% (34 cases); dielectric constant κ 3% low and 37% (76 cases); Tauc gap 13% low and 23% (31 cases, and 1 with no value). Over amorphous materials of all sorts, they were 1% high and 2% for 50 bond lengths, and 1% high and 13% for 53 coordination numbers. No formation energy or thermal conductivity was compared.", "properties": {"density": {"bar": "met", "least_change_taken_as_resolved": "12%"}, "Young's modulus": {"bar": "missed, with an error in a change of 21% (23% among films), against a bar of 11% and 64% for predicting no change", "least_change_taken_as_resolved": "26%"}, "refractive index": {"bar": "missed, with an error in a change of 4.1% among films, against a bar of 3.5% and 19% for predicting no change", "least_change_taken_as_resolved": "7%"}, "dielectric constant κ": {"bar": "missed, with an error in a change of 37% (45% among films), against a bar of 15% and 90% for predicting no change", "least_change_taken_as_resolved": "57%"}, "Tauc gap": {"bar": "missed, with an error in a change of 23%, against a bar of 9% and 39% for predicting no change", "least_change_taken_as_resolved": "26%"}, "mean bond length": {"bar": "missed, with an error in a change of 2.7% among films, against a bar of 2% and 22% for predicting no change", "least_change_taken_as_resolved": "4%"}, "mean coordination number": {"bar": "missed, with an error in a change of 13% (15% among films), against a bar of 10% and 69% for predicting no change", "least_change_taken_as_resolved": "17%"}}}, "atoms_in_the_cell": {"Ba": 4, "Bi": 14, "O": 61, "Te": 10, "Zr": 8}, "density_g_per_cm3": 6.513, "youngs_modulus_gpa": 45.794, "mean_coordination": 5.139, "mean_bond_length_angstrom": 2.245, "formation_energy_ev_per_atom": -1.998, "bulk_modulus_gpa": 40.619, "shear_modulus_gpa": 17.451, "failures": [], "structure_from_the_learned_potential": {"cubic_cell_side_angstrom": 11.878, "positions_angstrom": {"Ba": [[9.996, 2.148, 11.734], [6.568, 7.739, 11.792], [3.915, 5.708, 2.759], [5.088, 0.697, 2.515]], "Bi": [[11.567, 9.275, 0.294], [0.25, 4.481, 9.237], [9.32, 9.84, 9.655], [7.861, 5.265, 8.632], [5.983, 3.178, 5.657], [3.77, 10.591, 9.272], [6.746, 6.478, 4.985], [7.813, 11.526, 5.888], [7.751, 4.843, 1.83], [4.471, 9.036, 5.1], [11.718, 11.64, 6.195], [0.313, 5.552, 1.867], [10.608, 5.661, 5.797], [2.627, 7.349, 10.827]], "O": [[11.859, 7.098, 0.412], [7.539, 2.167, 4.294], [8.45, 8.314, 8.632], [10.757, 7.735, 6.956], [3.911, 6.518, 5.401], [8.751, 8.514, 4.522], [3.249, 3.067, 2.203], [3.469, 3.534, 6.871], [0.373, 2.241, 3.516], [2.324, 4.918, 0.313], [3.889, 10.434, 7.206], [7.768, 3.067, 8.411], [2.454, 9.411, 4.543], [1.169, 6.995, 5.595], [8.55, 6.483, 6.326], [5.998, 4.646, 4.148], [2.104, 9.204, 11.573], [5.827, 0.932, 6.866], [3.875, 7.484, 0.671], [9.696, 1.533, 2.492], [9.865, 1.282, 5.452], [4.958, 10.041, 0.672], [9.72, 8.426, 11.198], [9.645, 3.822, 6.368], [6.045, 5.746, 1.366], [10.958, 6.567, 3.361], [9.875, 11.213, 0.437], [2.174, 4.325, 4.568], [8.307, 5.366, 10.736], [3.281, 1.022, 8.207], [8.064, 9.256, 1.741], [11.039, 6.199, 9.537], [7.443, 0.116, 1.423], [10.686, 4.688, 0.496], [7.049, 9.648, 6.509], [10.71, 9.167, 2.215], [9.725, 10.45, 6.512], [3.332, 6.022, 8.169], [2.125, 1.024, 5.615], [4.728, 8.455, 2.979], [8.314, 0.628, 7.735], [5.74, 11.409, 9.435], [0.925, 9.695, 6.918], [11.288, 1.113, 7.813], [4.14, 8.377, 9.584], [11.394, 9.422, 9.245], [8.767, 6.636, 1.159], [4.742, 11.111, 4.645], [5.262, 0.873, 11.829], [5.176, 2.851, 9.083], [11.761, 11.321, 3.834], [2.33, 0.62, 2.752], [7.705, 1.004, 10.536], [1.734, 7.411, 2.774], [0.902, 2.422, 0.467], [5.947, 6.266, 9.496], [4.426, 2.047, 4.678], [10.398, 3.327, 9.237], [8.278, 5.943, 3.584], [6.041, 5.529, 7.0], [0.527, 4.984, 7.212]], "Te": [[0.437, 0.607, 2.499], [8.963, 10.898, 2.071], [9.427, 2.523, 4.069], [0.931, 8.329, 4.227], [2.645, 3.063, 0.393], [4.984, 6.958, 8.018], [0.372, 8.28, 7.977], [6.61, 11.558, 11.451], [3.559, 9.19, 1.583], [3.376, 2.847, 8.618]], "Zr": [[8.781, 8.612, 6.567], [6.647, 1.387, 8.738], [2.386, 2.384, 4.163], [2.495, 5.464, 6.191], [9.34, 7.753, 2.821], [3.965, 0.322, 6.152], [9.698, 2.253, 7.611], [9.985, 6.27, 11.309]]}}, "structure_relaxed_by_dft": {"cubic_cell_side_angstrom": 11.807, "positions_angstrom": {"Ba": [[9.925, 2.14, 11.639], [6.52, 7.709, 11.695], [3.887, 5.732, 2.772], [5.076, 0.759, 2.508]], "Bi": [[11.505, 9.226, 0.285], [0.244, 4.466, 9.213], [9.23, 9.804, 9.641], [7.847, 5.205, 8.598], [5.961, 3.174, 5.643], [3.706, 10.482, 9.216], [6.734, 6.438, 4.975], [7.709, 11.461, 5.823], [7.652, 4.768, 1.847], [4.461, 9.01, 5.095], [11.672, 11.546, 6.107], [0.36, 5.511, 1.861], [10.554, 5.657, 5.747], [2.57, 7.256, 10.765]], "O": [[0.05, 7.038, 0.347], [7.517, 2.155, 4.254], [8.31, 8.266, 8.625], [10.704, 7.75, 6.928], [3.908, 6.508, 5.406], [8.635, 8.403, 4.522], [3.239, 3.122, 2.188], [3.442, 3.511, 6.816], [0.335, 2.257, 3.46], [2.365, 4.935, 0.27], [3.861, 10.346, 7.122], [7.748, 3.012, 8.331], [2.417, 9.415, 4.56], [1.173, 7.007, 5.571], [8.501, 6.427, 6.353], [5.972, 4.606, 4.075], [2.103, 9.181, 11.433], [5.815, 0.917, 6.798], [3.824, 7.465, 0.674], [9.638, 1.477, 2.462], [9.806, 1.237, 5.388], [4.912, 9.988, 0.578], [9.617, 8.364, 11.181], [9.631, 3.764, 6.275], [5.977, 5.746, 1.362], [10.928, 6.518, 3.359], [9.807, 11.116, 0.444], [2.113, 4.342, 4.535], [8.266, 5.238, 10.737], [3.296, 1.02, 8.162], [8.006, 9.182, 1.757], [10.875, 6.158, 9.455], [7.386, 0.076, 1.42], [10.634, 4.647, 0.542], [6.932, 9.566, 6.449], [10.649, 9.081, 2.231], [9.645, 10.373, 6.492], [3.335, 5.943, 8.151], [2.059, 1.013, 5.58], [4.686, 8.473, 2.923], [8.272, 0.584, 7.695], [5.692, 11.309, 9.394], [0.947, 9.711, 7.031], [11.284, 1.091, 7.743], [4.126, 8.279, 9.496], [11.315, 9.312, 9.296], [8.685, 6.566, 1.183], [4.754, 11.088, 4.602], [5.242, 0.889, 11.739], [5.176, 2.869, 8.974], [11.738, 11.251, 3.705], [2.321, 0.684, 2.699], [7.673, 0.958, 10.483], [1.716, 7.455, 2.76], [0.984, 2.454, 0.377], [5.927, 6.185, 9.449], [4.359, 2.049, 4.676], [10.338, 3.281, 9.173], [8.295, 5.827, 3.619], [6.021, 5.437, 6.959], [0.528, 4.976, 7.181]], "Te": [[0.44, 0.65, 2.409], [8.9, 10.821, 2.081], [9.398, 2.498, 4.024], [0.909, 8.341, 4.215], [2.722, 3.088, 0.359], [4.972, 6.887, 7.985], [0.368, 8.241, 7.984], [6.55, 11.456, 11.383], [3.52, 9.18, 1.539], [3.373, 2.842, 8.564]], "Zr": [[8.693, 8.571, 6.576], [6.613, 1.351, 8.696], [2.344, 2.401, 4.129], [2.466, 5.455, 6.169], [9.274, 7.677, 2.817], [3.918, 0.326, 6.108], [9.669, 2.201, 7.533], [9.908, 6.223, 11.273]]}}, "run_times": ["melt and quench on the learned potential PET-MAD-S 1.6 (with VASP's single points, to correct its pressure), 6 runs (97 to 100 atoms): 6,962 to 8,530 s each on 4 vCPUs (AMD EPYC).", "r²SCAN+rVV10 relaxation in VASP, 6 runs (97 to 100 atoms): 496 to 2,885 s each on 16 vCPUs (AMD EPYC, Intel Xeon).", "r²SCAN response to a field in VASP, 4 runs (97 to 100 atoms): 1,438 to 3,124 s each on 16 vCPUs (AMD EPYC, Intel Xeon).", "r²SCAN+rVV10 force constants in VASP, 3 runs (97 to 100 atoms): 517 to 1,090 s each on 16 vCPUs (AMD EPYC).", "r²SCAN+rVV10 elastic constants in VASP, 6 runs (97 to 100 atoms): 891 to 1,524 s each on 16 vCPUs (AMD EPYC, Intel Xeon).", "HSE06 levels in VASP, 4 runs (97 to 100 atoms): 293 to 473 s each on 16 vCPUs (AMD EPYC, Intel Xeon).", "r²SCAN optical spectrum in VASP, 4 runs (97 to 100 atoms): 523 to 1,187 s each on 16 vCPUs (AMD EPYC, Intel Xeon).", "a step, with no result: 4,682 s on 16 vCPUs (AMD EPYC)."]}